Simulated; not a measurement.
{"formula": "Na3Li3MnBr8", "space_group": "R-3m", "property": "effective masses", "method": {"name": "r²SCAN+U+rVV10 without spin–orbit coupling or phonons, as the bare bands' conductivity masses, averaged over each edge's carriers at 300 K", "program": "The DFT code and BoltzTraP2 26.3.1"}, "notes": ["A carrier's mass is the harmonic mean over directions.", "The distance to the next band is the least at one k-point, among the states within 0.1 eV of the edge.", "The masses are averaged over magnetic domains.", "The moments are held in their order, which a real crystal may have lost at 300 K. Another order, even of nearly the same energy, can halve or double a heavy mass.", "These masses can depend strongly on the U, and with the same U two codes differed by a quarter in one of our tests. Real carriers in such a crystal may hop as small polarons, which are left out.", "The remaining notes are on the crystal's structure and ground state.", "In our tests on five chlorides and bromides, the gap in r²SCAN with a U was up to 1.5 eV too narrow.", "r²SCAN+U+rVV10 can choose the wrong magnetic order, or give one to a crystal that really has none."], "caution": "Some of these results are doubtful; see the notes after them.", "values": {"electron_mass_mₑ": 12, "electron_masses_by_direction_mₑ": {"in the ab plane": 11, "along c": 15}, "electron_density_of_states_mass_mₑ": 8.3, "effective_density_of_conduction_states_at_300_K_per_cm3": 6e+20, "distance_to_the_next_conduction_band_of_its_spin_eV": 0.0, "hole_mass_mₑ": 2.0, "hole_masses_by_direction_mₑ": {"in the ab plane": 1.7, "along c": 2.8}, "hole_density_of_states_mass_mₑ": 2.9, "effective_density_of_valence_states_at_300_K_per_cm3": 1.2e+20, "distance_to_the_next_valence_band_of_its_spin_eV": 0.14}, "structure": {"cell": {"a": 7.9, "c": 20.032}, "sites": [["Na", "9d", 0.5, 0, 0.5], ["Li", "9e", 0.5, 0, 0], ["Mn", "3a", 0, 0, 0], ["Br", "6c", 0, 0, 0.2565], ["Br", "18h", 0.1645, 0.8355, 0.0756]], "relaxed_in": "r²SCAN+U+rVV10 (U = 1.7 eV on Mn)", "starting_structure": "a calculated one from the Alexandria database"}, "ground_state": {"method": "r²SCAN+U+rVV10", "program": "dft", "energy_above_hull_meV_per_atom": 7, "magnetic_order": "antiferromagnetic"}, "notes_on_the_results": {"notes": ["The magnetic cell is twice as large as the crystal's primitive cell. That folds the bands, so the next band can be the same one, brought from another wavevector.", "The remaining notes are on the crystal's structure and ground state.", "The spins lie 7.9 Å or more apart and hardly couple, so they would be paramagnetic at all but the lowest temperatures."], "on_the_method": {"known_error": "We have no test on magnets or on bands as narrow as its electrons', whose masses depend strongly on the functional and the U, and whose real carriers often hop as small polarons."}}, "run_times": {"this_property": ["r²SCAN+U+rVV10 single point with band energies, 6 runs (30 atoms, 64 k-points, spin-polarised): from 60 s (bands at 2 k-points) to 5.5 min (bands at 320 k-points) on 16 vCPUs, summing to 15 min.", "BoltzTraP2, band interpolation and Boltzmann transport (30 atoms, 14 bands, 427 irreducible k-points): 5 s on 4 vCPUs (AMD EPYC).", "Together these used 4.0 vCPU-hours."]}}